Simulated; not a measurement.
{"material": "amorphous SiO₂/largely crystalline HfO₂ with an oxide layer of 75% Tb and 25% Y", "family": "dipole layers between amorphous silica and largely crystalline hafnia", "design": {"dopant": "Tb", "codopant": "Y", "share": 25}, "added_cations_1e14_per_cm2": {"Tb": 5.44, "Y": 1.81}, "method": "Learned potentials made this structure. NEP89 quenched the two films, and PET-MAD relaxed them, and then, with every mass set to 25 u, melted the middle of the stack at 5000 K, held it at 3200 K for 4.5 ps, cooled it to 1400 K in 9 ps and then to 100 K, and relaxed it. r²SCAN in our DFT code at 500 eV (PAW, Γ point, dipole correction) then relaxed it for up to 12 steps, towards 0.12 eV/Å. Atoms tagged 0 stayed where the potentials put them, and those tagged 2 moved as one body. The undoped stacks' and crystalline oxides' values were calculated beforehand in our DFT code, with the same PAW files. A threshold shift is the vacuum step of a blank, which is the same stack with a layer of HfO₂, less this stack's. The learned potential is poor for open 4f shells, so it melted Y in place of Tb, and only the DFT relaxation tells the two apart. There Tb is trivalent, with its 4f electrons held in the core, so their levels are left out of the gap.", "check_against_measurements": "This method missed its check: for six elements, differences between mean shifts were 0.32 V off, where 0.25 was allowed and predicting no change gives 0.44. That supports a large change's direction, and not its size. The other quantities are unchecked. No measured shift was compared for Tb. Measured with Y alone, in other stacks: −0.14 V for 0.1 nm of its oxide, and −0.22 V for 0.7 nm (Zheng et al., IEEE Transactions on Electron Devices, 2022).", "limits": "There is no silicon channel, gate metal or fixed charge, and the layer was put at the interface by hand. The potentials have no explicit long-range electrostatics. PET-MAD's energies favour large dipoles more than r²SCAN's do, so it probably exaggerates differences between layers. The slab's free faces can set its gap. The melt's height is fixed by an assumed volume for each oxide, which the added thickness mostly repeats.", "note": "This is one small glass. Its step scatters from glass to glass by 0.6 to 1.2 V, depending on the layer, so only the mean of many is a prediction. A state's shares are as our DFT code divides it among the atoms, and another division would give other shares.", "caution": "Some of these results are doubtful; see the notes after them.", "zero_of_the_shifts": "The blank only adds HfO₂ to HfO₂, which should shift nothing, yet its vacuum step lies 0.26 ± 0.05 V from that of the stack with no layer, for an unknown cause. So the zero of these shifts is unsure by about that much, and those from the blank were mostly more negative than the measured ones.", "threshold_shift_of_all_cells_V": {"mean": -0.45, "standard_error": 0.07, "cells": 126, "mean_from_the_stack_with_no_layer": -0.193}, "r2SCAN": {"vacuum_step_hafnia_less_silica_eV": -0.691, "slab_gap_eV": 4.415, "highest_filled_state_shares": {"Si": 0.01, "O": 0.95, "Hf": 0.02, "Tb": 0.02, "Y": 0.0}, "lowest_empty_state_shares": {"Si": 0.1, "O": 0.56, "Hf": 0.27, "Tb": 0.04, "Y": 0.03}, "threshold_shift_V": -1.226, "largest_force_left_eV_per_angstrom": 0.071, "dopants": {"Tb": {"effective_coordination_number": 4.82, "oxygen_bond_angstrom": 2.239, "share_of_its_oxygens_on_Si": 0.45, "share_of_its_oxygens_on_Hf": 0.59}, "Y": {"effective_coordination_number": 4.65, "oxygen_bond_angstrom": 2.235, "share_of_its_oxygens_on_Si": 0.89, "share_of_its_oxygens_on_Hf": 0.11}}, "Si_O_Si_bridges": 40, "oxygens_on_one_Si": 16, "O_O_bonds": 0}, "structure_from_the_learned_potentials": {"cell_angstrom": [10.5, 10.5, 29.0], "elements": "Si Si O O Si O Si O O O O O Si O O O Si O O O O Si O O Si O O O O O Si O O O O O O Si O O Si O O O Si O O O O O O Si O Si O O O Si O Si Si O Si Si Si Si Si O Si O Si O O O O Hf O Hf O O Hf O O Hf Hf Hf O Hf Hf O Hf O O O O O O O O Hf Hf O O O Hf Hf O Hf O O O O O Hf O O Hf Hf O O O Hf O O O O O Hf O O O Hf Hf O O O O Hf Hf Hf O O O O O O Tb Tb O O O O O Tb O Tb Tb Tb O Y O O O Y", "tags": "11101100101010010100111100111001100011101110011100100000011110100000011022212222111112112111122221212221221222112112221111211121112221221121212111111111111111111111", "positions_angstrom": [[10.311, 9.17, 10.122], [1.758, 7.759, 11.504], [9.639, 7.743, 9.801], [8.092, 8.083, 7.66], [0.242, 2.928, 8.964], [7.565, 7.337, 15.67], [3.524, 4.917, 7.686], [3.116, 3.634, 6.742], [6.496, 5.867, 18.454], [4.098, 6.416, 5.194], [4.131, 2.875, 11.152], [0.769, 2.7, 5.765], [9.748, 2.173, 16.105], [2.774, 8.664, 6.164], [2.64, 6.227, 7.327], [7.691, 1.695, 9.629], [5.498, 5.743, 5.826], [0.519, 4.326, 9.756], [1.29, 6.825, 5.238], [4.812, 10.078, 5.758], [2.769, 8.3, 10.269], [4.658, 4.303, 10.556], [2.706, 7.94, 12.8], [3.072, 0.497, 10.464], [6.309, 0.128, 5.952], [5.06, 5.32, 7.333], [6.928, 8.034, 13.297], [4.475, 5.313, 11.808], [3.66, 4.646, 9.289], [6.863, 2.955, 7.396], [2.055, 2.389, 6.721], [5.16, 1.72, 9.193], [1.506, 10.114, 13.912], [10.346, 6.828, 7.579], [1.585, 2.335, 8.279], [8.13, 5.674, 8.673], [0.564, 8.902, 11.56], [8.869, 1.233, 10.62], [5.352, 0.562, 11.715], [6.619, 6.899, 5.77], [0.088, 4.943, 11.209], [10.239, 1.903, 10.084], [6.802, 6.758, 10.78], [3.594, 10.123, 8.193], [2.75, 7.057, 5.933], [1.013, 6.321, 11.34], [6.294, 4.284, 10.169], [9.08, 10.13, 10.445], [6.418, 1.572, 5.193], [9.166, 7.465, 5.338], [8.828, 1.46, 12.222], [3.431, 10.082, 6.587], [10.021, 4.987, 5.828], [7.791, 7.989, 6.053], [2.642, 0.963, 6.223], [6.151, 4.342, 5.219], [6.517, 0.387, 7.537], [2.598, 8.963, 14.182], [0.995, 9.757, 9.154], [2.622, 9.796, 9.485], [4.479, 1.361, 10.64], [9.66, 3.036, 7.748], [7.466, 5.447, 10.189], [9.029, 7.041, 8.5], [10.364, 6.546, 5.968], [6.956, 3.012, 5.762], [6.589, 1.735, 8.423], [8.534, 3.008, 5.366], [9.867, 3.431, 6.173], [8.861, 4.974, 11.124], [8.127, 7.262, 14.092], [7.341, 9.453, 5.5], [5.869, 7.441, 23.801], [8.262, 9.19, 21.794], [3.062, 0.44, 23.748], [5.268, 4.0, 18.251], [5.54, 2.191, 21.99], [9.679, 0.437, 22.279], [5.869, 0.441, 23.801], [3.012, 9.192, 21.791], [5.246, 7.554, 18.495], [4.254, 0.482, 20.19], [4.972, 6.687, 14.156], [2.771, 2.315, 19.728], [7.722, 0.085, 16.63], [7.013, 9.19, 23.378], [9.226, 7.377, 20.011], [5.204, 0.425, 18.307], [4.427, 7.441, 22.274], [4.656, 7.37, 16.55], [8.216, 9.306, 19.687], [9.361, 3.91, 20.153], [0.803, 2.414, 15.897], [5.54, 5.69, 21.989], [3.011, 2.192, 21.792], [0.62, 0.438, 23.804], [3.011, 5.694, 21.792], [0.319, 4.025, 12.525], [8.31, 3.942, 23.753], [2.532, 5.785, 19.578], [1.765, 5.688, 23.379], [5.869, 3.942, 23.803], [0.29, 9.189, 21.991], [1.491, 7.722, 19.584], [7.014, 5.69, 23.379], [1.765, 2.188, 23.379], [8.929, 3.413, 15.4], [7.014, 2.19, 23.38], [0.619, 3.939, 23.807], [3.06, 3.941, 23.747], [1.545, 6.137, 17.601], [7.049, 3.534, 19.107], [8.261, 2.192, 21.795], [2.946, 6.348, 16.233], [9.088, 1.861, 17.588], [3.061, 7.441, 23.75], [9.677, 7.438, 22.279], [4.428, 3.942, 22.275], [4.036, 7.358, 20.12], [3.921, 5.604, 18.11], [7.07, 0.53, 19.188], [8.163, 5.498, 19.617], [0.289, 5.689, 21.992], [9.126, 5.686, 17.892], [2.146, 7.981, 15.392], [6.492, 3.034, 13.528], [0.289, 2.189, 21.994], [5.772, 8.359, 15.199], [4.119, 2.229, 18.166], [1.723, 0.604, 19.462], [0.621, 7.438, 23.804], [1.766, 9.187, 23.378], [9.677, 3.938, 22.28], [1.709, 3.971, 19.584], [8.31, 7.441, 23.754], [8.311, 0.439, 23.752], [4.274, 3.956, 20.142], [2.635, 9.4, 19.783], [4.429, 0.442, 22.276], [8.498, 2.137, 19.558], [5.54, 9.192, 21.988], [9.434, 0.446, 20.215], [8.261, 5.693, 21.794], [6.6, 8.25, 19.708], [5.706, 4.34, 16.276], [3.882, 9.313, 18.251], [7.727, 5.162, 16.26], [4.9, 4.43, 14.114], [8.986, 9.245, 17.805], [6.903, 10.13, 14.846], [2.784, 4.884, 14.94], [9.496, 8.074, 13.95], [9.297, 0.768, 15.324], [10.383, 7.464, 18.053], [4.166, 9.484, 14.335], [1.813, 3.151, 14.198], [5.195, 7.366, 12.113], [5.459, 1.099, 13.817], [6.181, 9.266, 17.215], [8.5, 3.577, 13.189], [8.165, 5.635, 13.961], [3.78, 2.451, 14.078], [6.252, 1.382, 16.834], [9.893, 10.085, 13.509]]}, "structure_after_r2SCAN": {"cell_angstrom": [10.5, 10.5, 29.0], "elements": "Si Si O O Si O Si O O O O O Si O O O Si O O O O Si O O Si O O O O O Si O O O O O O Si O O Si O O O Si O O O O O O Si O Si O O O Si O Si Si O Si Si Si Si Si O Si O Si O O O O Hf O Hf O O Hf O O Hf Hf Hf O Hf Hf O Hf O O O O O O O O Hf Hf O O O Hf Hf O Hf O O O O O Hf O O Hf Hf O O O Hf O O O O O Hf O O O Hf Hf O O O O Hf Hf Hf O O O O O O Tb Tb O O O O O Tb O Tb Tb Tb O Y O O O Y", "tags": "11101100101010010100111100111001100011101110011100100000011110100000011022212222111112112111122221212221221222112112221111211121112221221121212111111111111111111111", "positions_angstrom": [[10.271, 9.235, 10.097], [1.713, 7.881, 11.511], [9.612, 7.8, 9.778], [8.092, 8.083, 7.66], [0.252, 2.965, 8.962], [7.369, 7.551, 15.487], [3.524, 4.917, 7.686], [3.116, 3.634, 6.742], [6.11, 6.365, 18.347], [4.098, 6.416, 5.194], [4.164, 2.97, 11.157], [0.769, 2.7, 5.765], [9.659, 2.499, 16.015], [2.774, 8.664, 6.164], [2.64, 6.227, 7.327], [7.697, 1.758, 9.595], [5.498, 5.743, 5.826], [0.512, 4.394, 9.711], [1.29, 6.825, 5.238], [4.812, 10.078, 5.758], [2.771, 8.41, 10.296], [4.652, 4.395, 10.542], [2.583, 8.178, 12.822], [3.03, 0.621, 10.419], [6.309, 0.128, 5.952], [5.06, 5.32, 7.333], [6.908, 8.321, 13.072], [4.436, 5.518, 11.676], [3.644, 4.644, 9.269], [6.863, 2.955, 7.396], [2.055, 2.389, 6.721], [5.159, 1.753, 9.185], [1.347, 10.484, 13.731], [10.346, 6.828, 7.579], [1.585, 2.335, 8.279], [8.13, 5.674, 8.673], [0.5, 8.981, 11.528], [8.855, 1.312, 10.601], [5.292, 0.635, 11.73], [6.619, 6.899, 5.77], [0.089, 5.045, 11.156], [10.245, 1.967, 10.102], [6.803, 6.873, 10.655], [3.594, 10.123, 8.193], [2.75, 7.057, 5.933], [1.022, 6.416, 11.304], [6.294, 4.35, 10.195], [9.05, 10.207, 10.427], [6.418, 1.572, 5.193], [9.166, 7.465, 5.338], [8.723, 1.606, 12.176], [3.431, 10.082, 6.587], [10.021, 4.987, 5.828], [7.791, 7.989, 6.053], [2.642, 0.963, 6.223], [6.151, 4.342, 5.219], [6.517, 0.387, 7.537], [2.432, 9.341, 14.08], [0.968, 9.814, 9.129], [2.593, 9.883, 9.483], [4.461, 1.442, 10.642], [9.66, 3.036, 7.748], [7.45, 5.52, 10.166], [9.029, 7.041, 8.5], [10.364, 6.546, 5.968], [6.956, 3.012, 5.762], [6.589, 1.735, 8.423], [8.534, 3.008, 5.366], [9.867, 3.431, 6.173], [8.859, 5.094, 11.072], [8.015, 7.498, 13.94], [7.341, 9.453, 5.5], [5.469, 7.962, 23.529], [7.862, 9.711, 21.522], [2.662, 0.961, 23.476], [4.929, 4.531, 18.044], [5.14, 2.712, 21.718], [9.279, 0.958, 22.007], [5.469, 0.962, 23.529], [2.612, 9.713, 21.519], [4.905, 8.056, 18.238], [3.917, 0.981, 19.883], [4.909, 7.03, 13.895], [2.438, 2.781, 19.434], [7.467, 0.517, 16.429], [6.613, 9.711, 23.106], [8.853, 7.885, 19.726], [4.843, 0.892, 17.944], [4.027, 7.962, 22.002], [4.403, 7.733, 16.272], [7.865, 9.787, 19.421], [8.993, 4.412, 19.902], [0.734, 2.647, 16.042], [5.14, 6.211, 21.717], [2.611, 2.713, 21.52], [0.22, 0.958, 23.532], [2.611, 6.215, 21.52], [0.263, 4.131, 12.468], [7.91, 4.463, 23.481], [2.156, 6.266, 19.324], [1.365, 6.209, 23.107], [5.469, 4.463, 23.531], [-0.11, 9.71, 21.719], [1.122, 8.226, 19.273], [6.614, 6.211, 23.107], [1.365, 2.71, 23.107], [9.008, 3.756, 15.176], [6.614, 2.711, 23.107], [0.219, 4.46, 23.535], [2.66, 4.462, 23.475], [1.198, 6.526, 17.354], [6.73, 4.006, 18.767], [7.861, 2.713, 21.523], [2.648, 6.745, 16.039], [8.754, 2.334, 17.373], [2.661, 7.962, 23.478], [9.277, 7.959, 22.007], [4.028, 4.463, 22.003], [3.645, 7.901, 19.848], [3.57, 6.103, 17.882], [6.752, 1.022, 18.722], [7.815, 6.012, 19.372], [-0.111, 6.21, 21.72], [8.797, 6.131, 17.668], [1.885, 8.444, 15.318], [6.382, 3.352, 13.505], [-0.111, 2.71, 21.722], [5.638, 8.663, 14.987], [3.834, 2.731, 17.886], [1.386, 1.084, 19.19], [0.221, 7.96, 23.532], [1.366, 9.708, 23.106], [9.277, 4.459, 22.008], [1.374, 4.438, 19.32], [7.91, 7.962, 23.482], [7.911, 0.96, 23.48], [3.912, 4.458, 19.89], [2.303, 9.875, 19.487], [4.029, 0.963, 22.004], [8.14, 2.646, 19.319], [5.14, 9.712, 21.716], [9.031, 0.943, 19.951], [7.861, 6.214, 21.522], [6.195, 8.836, 19.469], [5.465, 4.772, 16.102], [3.542, 9.8, 17.924], [7.567, 5.363, 16.024], [4.7, 4.769, 13.958], [8.668, 9.711, 17.55], [6.9, 10.375, 14.631], [2.567, 5.25, 14.776], [9.418, 8.272, 13.936], [9.183, 1.121, 15.218], [10.044, 7.923, 17.72], [3.998, 9.838, 14.252], [1.629, 3.392, 14.225], [5.18, 7.65, 11.865], [5.314, 1.431, 13.856], [5.909, 9.642, 16.947], [8.389, 3.779, 13.047], [8.042, 5.874, 13.771], [3.61, 2.789, 14.016], [5.798, 1.666, 16.287], [9.692, 10.315, 13.484]]}, "notes_on_the_results": {"known_limit": "Where our DFT code holds a lanthanide's 4f shell in the core, it uses pslibrary's PAW files with an added f projector. That projector was set by agreement with VASP, so a repeat in VASP isn't wholly independent. "}, "run_times": ["melt and quench of 2 cells with the learned potential PET-MAD, 64 runs (164 atoms): 2,499 to 4,549 s each on 4 vCPUs (AMD EPYC, Intel Xeon).", "r²SCAN relaxation in our DFT code, 127 runs (164 atoms): 147 to 1,082 s each on 16 vCPUs (AMD EPYC, Intel Xeon).", "HSE06 single point in our DFT code, 4 runs (164 atoms): 562 to 1,181 s each on 16 vCPUs (AMD EPYC, Intel Xeon)."]}